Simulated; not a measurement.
{"formula": "FeMo2Se4", "space_group": "P-1", "property": "band gap", "method": {"name": "HSE06, without phonons or spin–orbit coupling, but for the values that name the coupling", "program": "dft", "known_error": "In our tests on eight compounds of Cr, Fe, Co or Ni without moments, HSE06's gap was always wider than the measured one, by 0.5 to 2.3 eV, about as much as it lay above plain r²SCAN's."}, "notes": ["If this gap lies between the filled and the empty d levels of Fe, HSE06 may overstate it, since in pyrite it sets such levels over 1 eV farther apart than GW does (Zhang and Jiang, 2021, Front. Chem. 9, 747972).", "The remaining notes are on the crystal's structure and ground state.", "r²SCAN puts the magnetic metals Cr, Fe and Co too low in energy beside many of their compounds, so this crystal's energy above the hull may be too high."], "values": {"band_gap_eV": 0.98, "gap_type": "direct", "valence_top_at": "Γ", "conduction_bottom_at": "Γ", "least_direct_gap_eV": 0.98, "band_gap_with_spin_orbit_eV": 0.93}, "structure": {"cell": {"a": 6.612, "b": 6.618, "c": 6.714, "alpha": 92.64, "beta": 93.74, "gamma": 94.28}, "sites": [["Fe", "2i", 0.0538, 0.4078, 0.2408], ["Mo", "2i", 0.0839, 0.7631, 0.446], ["Mo", "2i", 0.2631, 0.463, 0.5926], ["Se", "2i", 0.1115, 0.3042, 0.8905], ["Se", "2i", 0.2313, 0.1348, 0.3735], ["Se", "2i", 0.2626, 0.7933, 0.7885], ["Se", "2i", 0.3679, 0.6172, 0.2646]], "relaxed_in": "r²SCAN", "starting_structure": "a guess, made by putting other elements into another crystal's structure, and relaxing or resizing it with learned potentials"}, "ground_state": {"method": "r²SCAN", "program": "dft", "energy_above_hull_meV_per_atom": 106, "band_gap_eV": 0.38, "magnetic_order": "none"}, "notes_on_the_results": {"notes": ["The gap with spin–orbit coupling is HSE06's, less the 0.05 eV that the coupling takes from the gap in r²SCAN on this structure."]}, "run_times": {"this_property": ["HSE06 single point with band energies (14 atoms, 54 k-points, bands at 10 k-points): 60 s on 16 vCPUs (AMD EPYC).", "HSE06 single point (14 atoms, 54 k-points): 35 s on 16 vCPUs (AMD EPYC).", "r²SCAN+SOC single point with band energies (14 atoms, 54 k-points, with a search for the band edges over many further k-points): 28 s on 16 vCPUs (AMD EPYC).", "Together these used 33 vCPU-minutes.", "Of these, the runs added for a study of the band edges with spin–orbit coupling (methods run: r²SCAN+SOC) used 7.5 vCPU-minutes.", "A calculation may also rest on runs that weren't added for it."]}}